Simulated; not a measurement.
{"formula": "In7Sb", "space_group": "Fm-3m", "property": "Bader charges", "method": {"name": "r²SCAN, with Bader's analysis of the density", "program": "our DFT code", "known_error": "In our tests on over 100 crystals, our DFT code's and VASP's mean charges of an element differed by 0.01 e in the median, and by about 0.3 e at most, in perchlorates, where our DFT code's match a calculation with all the electrons."}, "notes": ["Sites are numbered by element in the order of the structure's list, and are given only where an element's atoms differ by 0.05 e or more.", "A Bader charge is not an oxidation state: in a salt it's usually smaller, and in an alloy it also counts how the atoms share the space.", "Our own script averages the atoms' charges, and gives any maximum of the density on a bond between two like atoms of a non-metal or metalloid to those atoms.", "Electrons between the atoms, as in an electride, count as an atom's unless the density has a maximum there.", "The values leave out spin–orbit coupling."], "values": {"mean_charges_e": {"In": 0.07, "Sb": -0.52}, "charges_of_unlike_sites_e": {"In1": 0.02, "In2": 0.08}, "mean_basin_volumes_Å3": {"In": 26.0, "Sb": 31.8}}, "structure": {"cell": {"a": 9.496}, "sites": [["In", "4a", 0, 0, 0], ["In", "24d", 0, 0.25, 0.25], ["Sb", "4b", 0.5, 0.5, 0.5]], "relaxed_in": "r²SCAN", "starting_structure": "a calculated one from the Alexandria database"}, "ground_state": {"method": "r²SCAN", "program": "our DFT code", "energy_above_hull_meV_per_atom": 110, "magnetic_order": "none"}, "run_times": {"this_property": ["Our DFT code, r²SCAN single point with Bader charges (8 atoms, 432 k-points): 11 s on 4 vCPUs (AMD EPYC)."]}}